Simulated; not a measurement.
{"formula": "CdZn3Te4", "space_group": "P-43m", "property": "point defect", "of": {"defect": "Cd vacancy"}, "method": {"name": "r²SCAN+rVV10 supercell at one k-point, searched from several starting structures in PBEsol, corrected for its size, and set against HSE06's band edges", "program": "VASP 6.6.1, with our DFT code for the band edges and the permittivity, and pydefect 0.10.1 for the correction", "known_error": "This sort of defect wasn't checked systematically, but donors' levels deeper than 0.1 eV were 0.4 eV from measured ones on average, and anion vacancies' 0.6 eV, and localised holes were up to 0.8 eV too deep; formation energies were 0.5 eV off for Schottky and Frenkel pairs, nearly all in halides, and a like calculation of neutral oxygen vacancies was 0.8 eV off."}, "notes": ["Charges from +4 to −2 were calculated, in a supercell of 48 atoms whose images lie 10.7 Å apart. There, at one mean-value k-point, away from Γ, VASP relaxed 29 defect structures with PBEsol, and then, with r²SCAN+rVV10, the best at each charge that the defect held. A relaxation stops, often at its first step in the second functional, once it is predicted to gain under 4 meV more in the first or 8 meV in the second, and that gain is counted. One that runs out of steps may have up to 50 meV left. The size correction (after Kumagai and Oba) uses a static permittivity of 10.5.", "At a charge of 0 or above, the vacancy's holes can bond the anions around it in many ways. So further starting structures brought those anions together, or moved one towards the empty site. The most promising new structures, if any, were also relaxed in r²SCAN+rVV10, and count where it finds them clearly lower. A still lower one isn't ruled out.", "The remaining notes are on the crystal's structure and ground state.", "The gap in r²SCAN+rVV10 is typically 20 to 30% too narrow, by our tests.", "With spin–orbit coupling a gap in r²SCAN+rVV10 is usually too narrow, so it needn't be nearer the real one than the gap without."], "caution": "Some of these results are doubtful; see the notes after them.", "values": {"host_band_gap_eV": 2.04, "stable_charges": [0, -1, -2], "transition_levels": [{"charges": "0/-1", "above_valence_band_eV": null, "below_conduction_band_eV": null}, {"charges": "-1/-2", "above_valence_band_eV": 0.63, "below_conduction_band_eV": 1.41, "kind": "hole localised at the defect"}], "formation_energy_with_fermi_level_at_valence_band_top_eV": {"+4": 2.79, "+3": 2.27, "+2": 2.05, "+1": 2.17, "0": 1.87, "-1": 1.94, "-2": 2.57}, "formation_energy_with_fermi_level_in_mid_gap_eV": 0.53, "growth_for_these_energies": {"favours_the_defect": "most", "chemical_potentials_from_elements_at_0_K_eV": {"Cd": -1.03}, "in_equilibrium_with": ["the phases into which the crystal would decompose, in its place", "elemental Te", "solid CdTe from the Materials Project"]}, "opposite_growth": {"chemical_potentials_from_elements_at_0_K_eV": {"Cd": 0.0}, "in_equilibrium_with": ["the phases into which the crystal would decompose, in its place", "elemental Cd"], "adds_to_formation_energy_eV": 1.03}, "unpaired_electrons": {"0": 0, "-1": 1, "-2": 0}}, "structure": {"cell": {"a": 6.192}, "sites": [["Cd", "1a", 0, 0, 0], ["Zn", "3c", 0, 0.5, 0.5], ["Te", "4e", 0.2598, 0.2598, 0.2598]], "relaxed_in": "r²SCAN+rVV10", "starting_structure": "an ordered model of a disordered alloy, made by putting other elements into a structure from the Materials Project or the Crystallography Open Database and relaxing it with the learned potential PET-OMat"}, "ground_state": {"method": "r²SCAN+rVV10", "program": "our DFT code", "energy_above_hull_meV_per_atom": 11, "magnetic_order": "none"}, "notes_on_the_results": {"notes": ["Aligned by the mean electrostatic potential, HSE06's valence-band top lies 0.25 eV below r²SCAN+rVV10's, and its conduction-band bottom 0.23 eV above r²SCAN+rVV10's, whose gap is 1.57 eV with the supercell's settings. These values leave out spin–orbit coupling, which narrows the ground state's gap by 0.27 eV. Unless it is said below, a deep level stays put while those edges move, so its depth changes by that edge's shift.", "The level (0/−1) isn't settled, since if the localised hole comes out too deep, it comes out too near the valence band. The crossing (0/−2) doesn't depend on that, and lies 0.35 eV above the valence-band top. At the level (−1/−2) the hole is localised on a single Te (one with 3 Zn neighbours). Its energy is taken from the orbital that it empties, in the distorted cell with that orbital filled, since r²SCAN would spread it out, and moves with the valence-band top from r²SCAN to HSE06. In our tests holes that spread this far over their neighbours came out 0.2 to 0.3 eV too deep in a cell of the usual size. No positive state was found to be stable in the gap (though the crossing (+2/0) lies only 0.09 eV inside the valence band).", "At a charge of −2, its 4 nearest Te (at first 2.79 Å away) move about 0.3 Å inwards. At a charge of 0, its 4 nearest Te (at first 2.79 Å away) move by 0.3 to 0.6 Å inwards, and two Te have formed a bond of 2.86 Å. At a charge of −1 the defect has the localised hole. 52% of its orbital is on one Te, with 6% on another Te nearby. The first Te's 3 bonds to Zn, of 2.62 Å, lengthen by 0.06 Å. The Te moves 0.29 Å relative to those neighbours.", "At a charge of +2 it or the atoms near it can rearrange, but the best such structure that was found misses being stable by 0.18 eV where it comes nearest: one Te atom nearby moves 2.0 Å towards the site, and then has 2 Te at 2.83 Å and 1 Zn at 2.92 Å.", "These energies put the crystal 11 meV per atom above its competing phases of other formulas, which is within the functional's error, so it is taken as level with them, which narrows the chemical potentials' range or fixes them.", "The following capture's numbers are only for information, and aren't settled, since the carrier is loosely trapped, and in GaN such a one's emission came out 0.8 eV too low. At a charge of −1 the defect can capture an electron from the conduction-band bottom, which frees 1.41 eV. The atoms then move, by 4.5 amu^½ Å in mass-weighted distance, and give 0.29 eV to phonons, so the emission peaks at 1.12 eV. Of that relaxation, 0.08 eV is the correction for the cell's size, mostly for the ions' polarisation beyond it. The motion and its forces are only those within the cell. By the forces that set off that motion, the phonons' mean energy is 14 meV, and so the Huang–Rhys factor is 20. That makes the band 0.15 eV wide at half its height in the cold, and 0.29 eV at 300 K. The two states' parabolas cross 1.1 eV up, which is the classical barrier to capture without light. Any error in HSE06's gap passes into these energies.", "These numbers aren't settled, and are only for information. Counted from the valence-band top, the runs put the level (0/−1) at 0.07 eV.", "With the Fermi level less than 0.76 eV below the conduction-band bottom its energy is below zero, so it would form until it had pushed the Fermi level back.", "At a charge of +1, where it isn't stable, the last carriers may be the band's own, which only so small a cell holds near the defect. The size correction reaches 1.8 eV, so the energy at a charge of +4 is less sure. The charge −1 is stable by only 0.28 eV, which is within this method's error, so it may not be stable at all. Only the nearest neighbours are listed, so longer bonds may be left out."]}, "run_times": {"this_property": ["Our DFT code, r²SCAN single point, 2 runs (8 atoms): 6 s (54 k-points) and 10 s (256 k-points) on 4 vCPUs (AMD EPYC).", "Our DFT code, r²SCAN single point with band energies, 3 runs (8 atoms): from 6 s (5×5×5 k-mesh, bands at 4 k-points) to 10 s (54 k-points, bands at 19 k-points) on 4 vCPUs (AMD EPYC), summing to 25 s.", "Our DFT code, HSE06 single point with band energies (8 atoms, 54 k-points, bands at 1 k-point): 18 s on 16 vCPUs (AMD EPYC).", "Our DFT code, r²SCAN DFPT Γ-point phonons, permittivity and Born charges with their ground state (8 atoms, 54 k-points, 6×6×6 k-mesh for the density and further k-points of its own for the field's response): 75 s on 4 vCPUs (AMD EPYC).", "pydefect, finite-size charge corrections, 36 runs: 1 to 3 s each on 4 vCPUs, summing to 79 s.", "Its runs, timed or not, include those on the perfect crystal, and any on an element, but not those behind its hull of competing phases."]}}